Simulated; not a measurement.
{"fragment": "HCl", "formula": "HCl", "covered_by": "O*, 8 in the cell, or 8.5 a nm²", "face": "NiAl(110)", "about": "Part of a network of reactions for the thermal atomic layer deposition of NiAl on itself. The slab was cut from the crystal at rev-vdW-DF2's lattice (a = 2.881 Å), and is 6.2 Å thick, with its lowest 50% of atoms held and Al and Ni outermost. In rev-vdW-DF2 it had the lowest surface energy of 8 endings of 5 low-index faces that aren't polar, each in its smallest cell, at chemical potentials midway between those of the film's equilibria with its two neighbouring solids. In rev-vdW-DF2's tests of this slab with Cl, CO and an adatom, a finer k-mesh than the energies' moved an energy of adsorption by up to 0.02 eV (1.2%), a wider cell (where the site was the same) by 0.01 eV (1.1%), and more held layers by 0.04 eV (2.9%), where the percentages are of those energies' mean size.", "method": "Plane-wave PAW DFT in our DFT code. rev-vdW-DF2 made the structures and vibrations, from starts that learned potentials proposed, and r²SCAN+rVV10, optB88-vdW and RPBE are single points on those structures. optB88-vdW is close kin to rev-vdW-DF2, so their agreement shows little. RPBE has no dispersion, so it binds large fragments too weakly, to the slab and to each other. A star marks what is adsorbed. Energies are electronic, with no zero-point energy unless they say so. PET-MAD ran with D3 dispersion. The slab is Al32Ni32, with its lowest 32 atoms held, in a cell of 0.94 nm² by 22.5 Å, with a dipole correction. Its k-mesh is 2×2 shifted for structures and 3×3 for energies, which are extrapolated from a Gaussian smearing of 0.2 eV. Each energy had a search for lower electronic states. rev-vdW-DF2's also tested for a magnet, and the other methods have spin only where it found one. In a bond or a structure the slab's atoms are marked (s) and the layer's (l), and z is from the slab's highest atom under the layer alone. Atoms count as bonded within 1.22 times the sum of their covalent radii plus 0.1 Å, and hollows of different stacking aren't told apart. Wavenumbers are with the slab held still, so by the reduced mass the stretch of a bond to one of its atoms is too low, by up to about half where that atom is much the lighter. The layer is held still too, so the stretch of a heavy atom's bond to one of its light atoms can be several times too low. The layer's copies are spectators, and whatever the equation names is added to them. Every structure has that same count, which stay whole on the slab but are arranged anew, and its energy is taken against the layer alone, as its own search arranged it, which needn't be the lowest way. What is added can squeeze the spectators into the rest of a small cell, which can cost more than on a wide face at this coverage. Only a metal atom that is added, bare or in a complex, may bond to spectators, and not if one of its ligands is their like. Any other bond to one counts as another species, and so as another step. Whether such a layer would form, or last at a process's temperature, isn't tested here.", "the_layer_alone_in_rev-vdW-DF2": {"copies_by_their_bonds": {"O to 2 Al and 1 Ni": 8}}, "known_errors": ["Against 9 binding energies of H, O and small molecules on Ru, Rh and Ir, derived from measurements, the mean absolute error was 0.33 eV (29% of the mean size) in rev-vdW-DF2, 0.49 (43%) in r²SCAN+rVV10, 0.33 (29%) in optB88-vdW and 0.29 (25%) in RPBE. In rev-vdW-DF2, all of them were too strong. RPBE's error is mostly that of NH₃ and two alkanes, which it binds too weakly or not at all. In rev-vdW-DF2, 7 differences between them of over 0.2 eV (0.61 on average) were 25% off, and 100% had the right sign. So rev-vdW-DF2 missed our pass mark (0.2 eV and 25%, with differences under 50% off and 85% right in sign). Trends between faces are barely tested. No measured case had a halogen, a precursor or a large ligand, or was on Mo or a compound.", "That check is of clean faces. Among spectators only two values were checked, water's binding among O on Ru and CO's barrier to burning among O on Rh (with 0.44 of a layer, against the measured 0.5), and the mean absolute error was 0.18 eV (20% of the mean size) in rev-vdW-DF2, 0.33 (37%) in r²SCAN+rVV10, 0.18 (21%) in optB88-vdW and 0.27 (30%) in RPBE. These are too few for a pass.", "A lower arrangement may exist. A fragment that is no step's reactant has seldom had such a start.", "Of 161 random states and tops on covered faces, a search twice as long from another seed found one lower by over 0.1 eV for 29 (18%), by 1.12 eV at most, and only a higher one for 25. It found one for 1 of the 2 that had none.", "In 14 random cases with no spin in the narrower cells, VASP's r²SCAN+rVV10 gave the saddles' heights over their two ends within 0.008 eV of this program's on average (1.0% of their mean size), and 0.04 eV at worst."], "search": "The learned potential PET-MAD relaxed 56 starts, and then 32 changes to the lowest. Some were set aside, as it bonded to a spectator (34 starts); it broke up (5 starts). Another learned potential relaxed the lowest again. DFT relaxed 4 of the proposed structures.", "reaction": "HCl(g) → HCl*", "its_energy_eV": {"covered": {"rev-vdW-DF2": -0.26, "r²SCAN+rVV10": -0.3, "optB88-vdW": -0.33, "RPBE": 0.1, "range": "0.43 eV, 174% of their mean size (0.07 eV without RPBE)", "signs": "differ, but only by RPBE's"}, "clean": {"rev-vdW-DF2": -0.23, "r²SCAN+rVV10": -0.24, "optB88-vdW": -0.27, "RPBE": 0.0}}, "rise_from_the_clean_face_eV": {"rev-vdW-DF2": -0.03, "r²SCAN+rVV10": -0.06, "optB88-vdW": -0.06, "RPBE": 0.1, "range": "0.16 eV, of values near zero (0.03 eV without RPBE)", "signs": "differ, but only by RPBE's"}, "in_rev-vdW-DF2": {"bonded": "no bond to the slab", "bonded_on_the_clean_face": "no bond to the slab", "bonds_to_the_slab_Å": "none, and the nearest contact is 2.85 Å", "own_bonds_Å": {"Cl1–H2": 1.3}, "bader_charge_e": 0.02, "bader_charges_e": {"Cl1": -0.27, "H2": 0.29}, "work_function_eV": {"the_layer_alone": 5.76, "with_it": 5.19}, "wavenumbers_cm-1": "46 65 88 106 373 2812", "to_the_nearest_spectators_Å": ["Cl1–O(l) 3.22", "Cl1–O(l) 3.22", "Cl1–O(l) 3.28"], "structure_Å": "Cl1 0.00 0.00 2.84; H2 -0.97 0.69 3.35; O(l) -2.50 0.00 0.81; O(l) -0.83 2.37 0.81; O(l) 0.89 -2.38 0.77"}, "run_times": ["a search for a fragment's layers with the learned potential PET-MAD (80 atoms): 1,300 s on 16 vCPUs (AMD EPYC).", "anneals by molecular dynamics, and relaxations with a learned potential, and not DFT (72 atoms): 71 s on one shared H100.", "relaxations with a learned potential, and not DFT, 2 runs (72 to 74 atoms): 1 to 2 s each on one shared H100.", "rev-vdW-DF2 relaxation of a slab in our DFT code, 9 runs (72 to 74 atoms): 26 to 152 s each on 16 vCPUs (AMD EPYC, Intel Xeon).", "rev-vdW-DF2 single point on a slab in our DFT code, with a search for lower electronic states, 3 runs (72 to 74 atoms): 20 to 689 s each on 16 vCPUs (AMD EPYC, Intel Xeon).", "a search for a fragment's poses with the learned potential PET-MAD (66 atoms): 131 s on 16 vCPUs (AMD EPYC).", "a search for a fragment's poses among spectators with the learned potential PET-MAD (74 atoms): 458 s on 16 vCPUs (Intel Xeon).", "r²SCAN+rVV10 single point on a slab in our DFT code, with a search for lower electronic states, 2 runs (72 to 74 atoms): 71 to 368 s each on 16 vCPUs (AMD EPYC, Intel Xeon).", "optB88-vdW single point on a slab in our DFT code, with a search for lower electronic states, 2 runs (72 to 74 atoms): 22 to 82 s each on 16 vCPUs (AMD EPYC).", "RPBE single point on a slab in our DFT code, with a search for lower electronic states, 2 runs (72 to 74 atoms): 17 to 31 s each on 16 vCPUs (AMD EPYC).", "rev-vdW-DF2 force constants of an adsorbate by finite differences in our DFT code (74 atoms): 96 s on 16 vCPUs (AMD EPYC)."]}